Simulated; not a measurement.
{"material": "amorphous SiO₂/largely crystalline HfO₂ with an oxide layer of 50% Be and 50% C, at 3.6×10¹⁴ cations/cm²", "family": "thinner and thicker dipole layers between amorphous silica and largely crystalline hafnia", "design": {"dopant": "Be", "codopant": "C", "share": 50, "cations": 4}, "added_cations_1e14_per_cm2": {"Be": 1.81, "C": 1.81}, "method": "Learned potentials made this structure. NEP89 quenched the two films, and PET-MAD relaxed them, and then, with every mass set to 25 u, melted the middle of the stack at 5000 K, held it at 3200 K for 4.5 ps, cooled it to 1400 K in 9 ps and then to 100 K, and relaxed it. r²SCAN at 500 eV (PAW, Γ point, dipole correction) then relaxed it for up to 12 steps, towards 0.12 eV/Å. Atoms tagged 0 stayed where the potentials put them, and those tagged 2 moved as one body. The undoped stacks' and crystalline oxides' values were calculated beforehand in the DFT code, with the same PAW files. A threshold shift is the vacuum step of a blank, which is the same stack with a layer of HfO₂, less this stack's. In trials with C alone, at eight cations a cell, no chain of bonds joined the silica to the hafnia in 12 of 16 cells. The shift of such a cell is that of two separate faces with the oxide between them, and not of a bonded gate stack. About half of the carbon was free CO₂. The blank's layer has as many cations as this one. What HSE06 adds to the blank is taken from a blank with eight. No cell was tested for whether bonds still join the silica to the hafnia.", "check_against_measurements": "At this dose the method failed its check. With La, Al and Y, mean shifts from the blank were 0.165 V off, where predicting no shift gives 0.166, though the three came out in the measured order. From the stack with no layer, which wasn't the check's zero, they were 0.05 V off. The measured values were interpolated or scaled from other doses, and the other elements and quantities are unchecked at this one. No measured shift was compared for Be. No measured shift was compared for C.", "limits": "There is no silicon channel, gate metal or fixed charge, and the layer was put at the interface by hand. The potentials have no explicit long-range electrostatics. PET-MAD's energies favour large dipoles more than r²SCAN's do, so it probably exaggerates differences between layers. The slab's free faces can set its gap. The melt's height is fixed by an assumed volume for each oxide, which the added thickness mostly repeats.", "note": "This is one small glass. Its step scatters from glass to glass by 0.6 to 1.2 V, depending on the layer, so only the mean of many is a prediction. A state's shares are as the DFT code divides it among the atoms, and another division would give other shares.", "zero_of_the_shifts": "The blank only adds HfO₂ to HfO₂, which should shift nothing, yet its vacuum step lies 0.21 ± 0.05 V from that of the stack with no layer, for an unknown cause. So the zero of these shifts is unsure by about that much, and those from the blank were mostly more negative than the measured ones. This layer's mean shift is negative from the blank and positive from the stack with no layer, so the calculation doesn't show which way it moves a threshold.", "threshold_shift_of_all_cells_V": {"mean": -0.078, "standard_error": 0.097, "cells": 120, "mean_from_the_stack_with_no_layer": 0.145}, "r2SCAN": {"vacuum_step_hafnia_less_silica_eV": -0.759, "slab_gap_eV": 3.905, "highest_filled_state_shares": {"Si": 0.0, "O": 0.96, "Hf": 0.04, "C": 0.0, "Be": 0.0}, "lowest_empty_state_shares": {"Si": 0.01, "O": 0.39, "Hf": 0.55, "C": 0.04, "Be": 0.0}, "threshold_shift_V": -0.681, "largest_force_left_eV_per_angstrom": 0.118, "dopants": {"Be": {"effective_coordination_number": 2.95, "oxygen_bond_angstrom": 1.564, "share_of_its_oxygens_on_Si": 0.83, "share_of_its_oxygens_on_Hf": 0.33}, "C": {"effective_coordination_number": 2.94, "oxygen_bond_angstrom": 1.277, "share_of_its_oxygens_on_Si": 0.17, "share_of_its_oxygens_on_Hf": 0.67}}, "Si_O_Si_bridges": 40, "oxygens_on_one_Si": 16, "O_O_bonds": 0}, "structure_from_the_learned_potentials": {"cell_angstrom": [10.5, 10.5, 28.0], "elements": "Si Si Si O O Si O Si O O O O O Si O Si O Si O O O Si O O Si O O O O O Si Si Si O Si Si O Si O O O O Si O Si O O O O O Si Si O O O Si Si O O O Si O O Si O O O O O O O O O O Hf O Hf Hf Hf O O Hf O O O O O O Hf Hf O Hf Hf O O Hf Hf O O Hf Hf Hf O O O Hf O Hf O Hf Hf O O O O O Hf O O Hf O O O O O O O O O O Hf O O O O O Hf O O Hf O O O Hf O C O O O Be C O O Be", "tags": "0111111110000101010111011111001000110011111001111100000000010000100101112111222211211221122121221212212121112212111211221111212112112221212222211111111111", "positions_angstrom": [[6.223, 4.49, 6.746], [7.444, 3.773, 9.526], [7.595, 0.782, 12.337], [4.484, 2.715, 12.308], [5.162, 3.351, 14.733], [3.756, 6.578, 11.512], [4.264, 5.064, 11.153], [2.468, 7.981, 18.807], [2.316, 3.821, 13.956], [4.187, 0.811, 6.095], [7.568, 8.087, 6.197], [6.368, 3.982, 8.273], [7.666, 4.291, 5.998], [5.042, 8.755, 17.394], [9.73, 7.758, 7.678], [4.574, 1.089, 12.169], [4.166, 2.169, 8.289], [8.801, 9.219, 14.124], [9.373, 4.705, 7.932], [9.664, 10.279, 15.023], [3.51, 0.258, 13.026], [2.045, 10.052, 13.122], [4.89, 8.663, 6.55], [2.181, 7.246, 17.316], [7.545, 5.675, 11.724], [7.724, 5.227, 10.202], [7.107, 7.206, 11.439], [6.444, 9.441, 10.619], [3.679, 10.112, 8.388], [10.27, 10.38, 7.405], [7.306, 10.392, 9.646], [9.988, 9.17, 8.419], [6.169, 7.696, 7.006], [6.127, 0.39, 8.57], [6.192, 7.915, 10.258], [5.312, 3.903, 11.611], [9.416, 6.224, 5.648], [9.2, 7.764, 6.143], [0.756, 4.851, 9.837], [3.682, 6.814, 13.113], [2.067, 8.843, 14.21], [0.011, 7.364, 11.105], [1.254, 8.323, 10.558], [8.571, 9.499, 9.096], [10.389, 3.931, 8.944], [4.682, 7.567, 10.65], [7.831, 0.984, 10.73], [8.96, 3.127, 9.604], [2.298, 6.958, 10.713], [9.53, 7.798, 13.769], [9.216, 4.729, 6.302], [3.746, 9.859, 6.768], [6.428, 7.874, 8.629], [5.076, 3.48, 6.14], [2.205, 9.547, 6.228], [0.645, 10.102, 6.072], [0.906, 2.618, 6.403], [0.977, 9.071, 9.039], [0.717, 1.18, 5.6], [6.282, 3.148, 10.542], [3.995, 2.358, 6.669], [5.842, 6.102, 6.707], [2.51, 2.918, 6.277], [4.596, 0.791, 9.051], [4.32, 0.797, 10.609], [0.59, 2.769, 8.023], [10.373, 3.712, 5.726], [1.695, 9.433, 11.622], [10.183, 8.895, 5.377], [8.925, 5.729, 12.614], [6.015, 0.617, 12.7], [6.46, 4.732, 12.527], [9.723, 4.81, 20.801], [7.536, 9.08, 15.117], [8.151, 10.303, 16.613], [8.0, 2.044, 13.284], [0.974, 0.675, 21.094], [6.223, 8.584, 22.191], [2.719, 3.337, 22.193], [6.223, 10.058, 20.802], [0.95, 1.232, 18.91], [0.344, 1.641, 15.116], [6.222, 2.085, 20.608], [0.886, 6.043, 19.041], [10.163, 3.523, 14.724], [4.471, 2.041, 22.566], [0.973, 2.046, 22.566], [4.399, 0.907, 19.05], [8.222, 4.87, 17.539], [9.722, 3.339, 22.193], [2.724, 10.06, 20.807], [1.336, 5.292, 17.312], [6.22, 3.336, 22.193], [9.948, 6.158, 16.53], [0.973, 7.294, 22.567], [9.726, 8.588, 22.195], [6.148, 1.639, 18.267], [2.723, 2.088, 20.608], [7.025, 1.651, 16.26], [4.472, 0.674, 21.093], [4.47, 5.922, 21.086], [9.616, 5.41, 14.644], [6.226, 7.334, 20.604], [2.448, 3.82, 17.953], [7.968, 2.041, 22.564], [3.072, 7.324, 14.999], [4.413, 8.376, 15.938], [2.762, 1.935, 18.426], [7.974, 7.291, 22.56], [0.972, 5.927, 21.09], [9.935, 7.577, 18.582], [0.969, 4.488, 22.62], [2.079, 1.934, 16.149], [3.829, 8.827, 18.506], [3.058, 5.397, 15.925], [4.471, 4.482, 22.614], [9.594, 2.162, 18.541], [4.46, 6.089, 18.866], [9.729, 2.09, 20.609], [2.723, 8.586, 22.193], [1.047, 0.75, 13.498], [5.93, 7.386, 17.749], [8.961, 8.908, 17.665], [7.683, 3.198, 18.404], [7.971, 4.483, 22.615], [9.662, 1.332, 16.756], [9.725, 10.06, 20.806], [6.048, 10.027, 17.429], [8.361, 6.228, 18.911], [6.222, 4.807, 20.801], [3.521, 3.452, 15.788], [8.009, 0.762, 18.835], [4.474, 7.289, 22.56], [2.721, 7.337, 20.606], [9.733, 7.34, 20.607], [7.858, 4.682, 15.452], [7.971, 5.922, 21.088], [6.098, 5.203, 17.664], [2.719, 4.81, 20.804], [7.972, 0.672, 21.093], [4.475, 9.73, 22.618], [7.971, 9.732, 22.619], [0.975, 9.736, 22.623], [7.022, 2.934, 14.786], [1.076, 8.728, 19.075], [1.702, 4.782, 13.441], [8.431, 9.939, 12.71], [1.155, 5.757, 14.209], [10.117, 3.95, 17.754], [1.07, 5.796, 10.951], [5.475, 6.199, 18.117], [4.576, 2.565, 17.279], [1.521, 4.895, 12.203], [9.639, 7.196, 12.368]]}, "structure_after_r2SCAN": {"cell_angstrom": [10.5, 10.5, 28.0], "elements": "Si Si Si O O Si O Si O O O O O Si O Si O Si O O O Si O O Si O O O O O Si Si Si O Si Si O Si O O O O Si O Si O O O O O Si Si O O O Si Si O O O Si O O Si O O O O O O O O O O Hf O Hf Hf Hf O O Hf O O O O O O Hf Hf O Hf Hf O O Hf Hf O O Hf Hf Hf O O O Hf O Hf O Hf Hf O O O O O Hf O O Hf O O O O O O O O O O Hf O O O O O Hf O O Hf O O O Hf O C O O O Be C O O Be", "tags": "0111111110000101010111011111001000110011111001111100000000010000100101112111222211211221122121221212212121112212111211221111212112112221212222211111111111", "positions_angstrom": [[6.223, 4.49, 6.746], [7.449, 3.822, 9.525], [7.645, 0.99, 12.232], [4.429, 2.818, 12.243], [5.195, 3.698, 14.559], [3.74, 6.736, 11.471], [4.297, 5.219, 11.173], [2.46, 8.431, 18.532], [2.282, 4.078, 13.899], [4.187, 0.811, 6.095], [7.568, 8.087, 6.197], [6.368, 3.982, 8.273], [7.666, 4.291, 5.998], [5.048, 9.245, 17.171], [9.73, 7.758, 7.678], [4.601, 1.194, 12.144], [4.166, 2.169, 8.289], [8.853, 9.489, 14.023], [9.373, 4.705, 7.932], [9.733, 10.57, 14.876], [3.564, 0.345, 13.012], [2.037, 10.27, 13.04], [4.89, 8.663, 6.55], [2.237, 7.676, 17.025], [7.538, 5.766, 11.661], [7.721, 5.302, 10.149], [6.992, 7.252, 11.416], [6.475, 9.501, 10.628], [3.679, 10.112, 8.388], [10.27, 10.38, 7.405], [7.32, 10.426, 9.622], [9.988, 9.17, 8.419], [6.169, 7.696, 7.006], [6.127, 0.39, 8.57], [6.143, 8.001, 10.23], [5.296, 4.007, 11.596], [9.416, 6.224, 5.648], [9.2, 7.764, 6.143], [0.757, 4.91, 9.777], [3.658, 7.068, 13.036], [1.94, 9.105, 14.162], [-0.005, 7.498, 11.054], [1.27, 8.421, 10.553], [8.571, 9.499, 9.096], [10.389, 3.931, 8.944], [4.608, 7.724, 10.552], [7.822, 1.099, 10.611], [8.972, 3.182, 9.639], [2.276, 7.046, 10.661], [9.492, 8.013, 13.668], [9.216, 4.729, 6.302], [3.746, 9.859, 6.768], [6.428, 7.874, 8.629], [5.076, 3.48, 6.14], [2.205, 9.547, 6.228], [0.645, 10.102, 6.072], [0.906, 2.618, 6.403], [0.977, 9.071, 9.039], [0.717, 1.18, 5.6], [6.272, 3.239, 10.547], [3.995, 2.358, 6.669], [5.842, 6.102, 6.707], [2.51, 2.918, 6.277], [4.596, 0.791, 9.051], [4.336, 0.832, 10.603], [0.59, 2.769, 8.023], [10.373, 3.712, 5.726], [1.718, 9.566, 11.57], [10.183, 8.895, 5.377], [8.919, 5.926, 12.508], [6.077, 0.814, 12.648], [6.509, 4.785, 12.504], [9.711, 5.316, 20.554], [7.566, 9.429, 14.989], [8.147, 10.754, 16.418], [8.071, 2.276, 13.123], [0.962, 1.18, 20.848], [6.21, 9.089, 21.944], [2.706, 3.842, 21.947], [6.21, 10.563, 20.555], [0.926, 1.681, 18.693], [0.397, 1.991, 14.92], [6.21, 2.59, 20.362], [0.932, 6.539, 18.785], [10.136, 3.851, 14.555], [4.458, 2.546, 22.32], [0.96, 2.551, 22.32], [4.392, 1.344, 18.81], [8.166, 5.325, 17.346], [9.71, 3.844, 21.947], [2.712, 10.566, 20.561], [1.325, 5.706, 17.092], [6.207, 3.841, 21.946], [9.927, 6.644, 16.361], [0.96, 7.799, 22.32], [9.713, 9.093, 21.949], [6.144, 2.109, 18.073], [2.711, 2.593, 20.361], [7.053, 2.11, 16.054], [4.46, 1.179, 20.846], [4.458, 6.427, 20.84], [9.608, 5.777, 14.525], [6.213, 7.839, 20.358], [2.39, 4.22, 17.729], [7.956, 2.546, 22.318], [3.098, 7.702, 14.933], [4.451, 8.856, 15.706], [2.74, 2.342, 18.191], [7.961, 7.796, 22.313], [0.96, 6.432, 20.844], [9.906, 8.03, 18.326], [0.956, 4.993, 22.373], [2.126, 2.262, 15.986], [3.806, 9.303, 18.246], [3.114, 5.77, 15.752], [4.459, 4.987, 22.368], [9.594, 2.62, 18.3], [4.445, 6.572, 18.616], [9.716, 2.595, 20.363], [2.711, 9.091, 21.947], [1.11, 1.048, 13.315], [5.931, 7.883, 17.542], [8.876, 9.403, 17.566], [7.671, 3.675, 18.22], [7.958, 4.988, 22.369], [9.69, 1.746, 16.528], [9.713, 10.565, 20.56], [6.047, 10.514, 17.207], [8.33, 6.698, 18.69], [6.209, 5.313, 20.555], [3.568, 3.842, 15.618], [8.015, 1.251, 18.601], [4.462, 7.794, 22.313], [2.709, 7.842, 20.36], [9.721, 7.845, 20.361], [7.854, 5.068, 15.27], [7.959, 6.428, 20.842], [6.07, 5.709, 17.377], [2.707, 5.315, 20.558], [7.96, 1.177, 20.847], [4.462, 10.236, 22.372], [7.959, 10.237, 22.372], [0.962, 10.241, 22.377], [7.072, 3.327, 14.535], [1.067, 9.186, 18.738], [1.66, 5.036, 13.376], [8.511, 10.161, 12.581], [1.148, 6.026, 14.118], [10.094, 4.413, 17.514], [1.049, 5.899, 10.862], [5.459, 6.698, 17.87], [4.605, 3.072, 17.139], [1.453, 5.077, 12.142], [9.584, 7.394, 12.268]]}, "run_times": ["melt and quench of 2 cells with the learned potential PET-MAD, 64 runs (154 atoms): 2,190 to 4,213 s each on 4 vCPUs (AMD EPYC, Intel Xeon).", "r²SCAN relaxation, 121 runs (154 atoms): 111 to 4,008 s each on 16 vCPUs (AMD EPYC, Intel Xeon).", "HSE06 single point, 4 runs (154 atoms): 328 to 388 s each on 16 vCPUs (AMD EPYC)."]}